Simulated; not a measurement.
{"formula": "C14H8Cl2N4", "space_group": "P2_1/c", "property": "Bader charges", "method": {"name": "r²SCAN+rVV10, with Bader's analysis of the density", "program": "our DFT code", "known_error": "In our tests on over 100 crystals, our DFT code's and VASP's mean charges of an element differed by 0.01 e in the median, and by about 0.3 e at most, in perchlorates, where our DFT code's match a calculation with all the electrons."}, "notes": ["Sites are numbered by element in the order of the structure's list, and are given only where an element's atoms differ by 0.05 e or more.", "A Bader charge is not an oxidation state: in a salt it's usually smaller, and in an alloy it also counts how the atoms share the space.", "Our own script averages the atoms' charges, and gives any maximum of the density on a bond between two like atoms of a non-metal or metalloid to those atoms."], "caution": "The crystal's structure or ground state is in some doubt; see the notes after the results.", "structure": {"cell": {"a": 3.673, "b": 13.864, "c": 12.055, "beta": 99.55}, "sites": [["C", "4e", 0.0336, 0.1952, 0.1003], ["C", "4e", 0.0426, 0.2394, 0.2042], ["C", "4e", 0.1649, 0.1019, 0.0937], ["C", "4e", 0.1769, 0.1889, 0.3015], ["C", "4e", 0.2906, 0.051, 0.1917], ["C", "4e", 0.295, 0.0931, 0.2975], ["C", "4e", 0.4095, 0.0423, 0.4043], ["H", "4e", 0.0573, 0.6875, 0.7918], ["H", "4e", 0.0778, 0.7342, 0.4757], ["H", "4e", 0.1723, 0.0685, 0.0131], ["H", "4e", 0.1841, 0.2219, 0.3833], ["N", "4e", 0.2857, 0.5479, 0.9152], ["N", "4e", 0.3783, 0.5911, 0.0126], ["Cl", "4e", 0.4597, 0.9354, 0.1787]], "relaxed_in": "r²SCAN+rVV10", "starting_structure": "a measured one from the Crystallography Open Database"}, "values": {"mean_charges_e": {"C": 0.16, "H": 0.08, "N": -0.6, "Cl": -0.24}, "charges_of_unlike_sites_e": {"C1": -0.02, "C2": -0.01, "C3": 0.02, "C4": -0.02, "C5": 0.06, "C6": 0.03, "C7": 1.05}, "mean_basin_volumes_Å3": {"C": 10.0, "H": 6.3, "N": 14.1, "Cl": 28.0}}, "ground_state": {"method": "r²SCAN+rVV10", "program": "our DFT code", "energy_above_hull_meV_per_atom": 416, "magnetic_order": "none"}, "notes_on_the_results": {"notes": ["The remaining notes are on the crystal's structure and ground state.", "Its volume ends 6% smaller than in the measured structure from which it began. The calculation leaves out thermal and zero-point expansion.", "In our tests on crystals of molecules, so narrow a gap in r²SCAN+rVV10 was typically 25 to 40% narrower than HSE06's, which may itself be too narrow."]}, "run_times": {"this_property": ["Our DFT code, r²SCAN+rVV10 single point with Bader charges (56 atoms, 72 k-points): 27 s on 16 vCPUs (AMD EPYC)."]}}